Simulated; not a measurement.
{"formula": "RuBi4Cl2", "space_group": "I4/m", "property": "band gap", "method": {"name": "HSE06, without phonons or spin–orbit coupling, but for the values that name the coupling", "program": "dft", "known_error": "In our tests on 13 compounds of Ru, Rh or Os without moments, to which it gave under 2.3 eV, HSE06's gap was always wider than the measured one, by 0.35 eV on average."}, "notes": ["The change that spin–orbit coupling makes to the gap is from HSE06 made self-consistent with it.", "Coordinates of k are in the reciprocal axes of the conventional cell.", "The remaining notes are on the crystal's structure and ground state.", "The ground state's two gaps alone don't show whether spin–orbit coupling has inverted the bands."], "caution": "The crystal's structure or ground state is in some doubt; see the notes after the results.", "values": {"band_gap_eV": 1.12, "gap_type": "indirect, but nearly direct", "valence_top_at": "zone-boundary point k = (1, 0, 0)", "conduction_bottom_at": "zone-boundary point k = (0.5, 0.5, 0)", "least_direct_gap_eV": 1.14, "least_direct_gap_at": "zone-boundary point k = (0.5, 0.5, 0)", "band_gap_with_spin_orbit_eV": 0.97, "gap_type_with_spin_orbit": "indirect", "least_direct_gap_with_spin_orbit_eV": 1.03}, "structure": {"cell": {"a": 11.086, "c": 6.759}, "sites": [["Ru", "4e", 0, 0, 0.209], ["Bi", "8h", 0.1133, 0.1821, 0], ["Bi", "8h", 0.3116, 0.4604, 0], ["Cl", "8h", 0.0803, 0.6519, 0]], "relaxed_in": "r²SCAN+rVV10", "starting_structure": "a calculated one, made by putting other elements into a structure from the Materials Project or the Crystallography Open Database and relaxing it with the learned potential PET-OMat"}, "ground_state": {"method": "r²SCAN+rVV10", "program": "dft", "energy_above_hull_meV_per_atom": 6, "band_gap_eV": 0.68, "band_gap_with_spin_orbit_eV": 0.74, "magnetic_order": "none"}, "notes_on_the_results": {"notes": ["The remaining notes are on the crystal's structure and ground state.", "The crystal's relaxation moved far from the starting structure.", "The crystal's strongest bonds, judged by their lengths, formed chains before its relaxation, and now form a three-dimensional network.", "The crystal lies 6 meV per atom above another structure of this formula, one built by analogy with a form of RuBi₄I₂, in space group P-1."]}, "run_times": {"this_property": ["HSE06 single point with band energies, 2 runs (14 atoms, bands at 3 k-points): 23 s (45 k-points) and 24 s (3×3×3 k-mesh) on 16 vCPUs.", "HSE06 single point, 2 runs (14 atoms): 16 s (3×3×3 k-mesh) and 19 s (45 k-points) on 16 vCPUs (AMD EPYC).", "HSE06+SOC single point with band energies (14 atoms, 3×3×3 k-mesh, bands at 3 k-points): 2.5 min on 32 vCPUs (Intel Xeon).", "Together these used 1.7 vCPU-hours."]}}